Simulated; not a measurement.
{"formula": "CaZrO3", "space_group": "Pnma", "property": "the elastic constants, and the bulk, shear and Young's moduli", "method": {"name": "small strains, starting from the crystal as relaxed in PBE", "program": "our DFT code", "run_in": "PBE", "as_run": ["Our DFT code strained the relaxed crystal, in PBE."], "in_general": "The cell is strained slightly along each independent direction, its atoms are relaxed, and the elastic constants are read from the stresses, in the ground state's own method and magnetic order. The moduli are Hill's means for a dense polycrystal at 0 K. They say how a perfect crystal gives at first, and nothing of when it yields or breaks. Our DFT code, VASP or ABINIT gives the forces and stresses, and our own scripts fit the constants to them. Outside our DFT code they also relax the atoms, and they correct VASP's stress for its cutoff."}, "notes": ["Our DFT code strained the relaxed crystal, in PBE."], "values": {"bulk_modulus_in_GPa": 150, "shear_modulus_in_GPa": 87, "Young's_modulus_in_GPa": 218}, "structure": {"cell": {"a": 5.802, "b": 8.067, "c": 5.615}, "sites": [["Ca", "4c", 0.05, 0.25, 0.4867], ["Zr", "4a", 0, 0, 0], ["O", "4c", 0.4589, 0.25, 0.607], ["O", "8d", 0.2006, 0.5569, 0.6982]], "relaxed_in": "PBE", "starting_structure": "a measured one from the Crystallography Open Database"}, "notes_on_the_results": {"notes": ["Elastic constants in GPa (atoms relaxed under strains of about 1%, x along a and y in the plane of a and b): C₁₁ = 285, C₁₂ = 83.5, C₁₃ = 106, C₂₂ = 271, C₂₃ = 82.8, C₃₃ = 251, C₄₄ = 79.3, C₅₅ = 90.5, C₆₆ = 88.2.", "A polycrystal, by Hill's mean: bulk modulus 150 GPa, shear modulus 86.9 GPa, Young's modulus 218 GPa, Poisson's ratio 0.26."]}, "run_times": {"this_calculation": ["Our DFT code, PBE relaxation in a fixed cell for the elastic constants, 6 runs (20 atoms, 72 k-points): from 8 s to 14 s (both of those: 4 steps) on 16 vCPUs, summing to 61 s.", "Our DFT code, PBE relaxation in a fixed cell for the elastic constants (20 atoms, 72 k-points, 1 step): 8 s on 4 vCPUs (AMD EPYC).", "Together these used 17 vCPU-minutes."]}}